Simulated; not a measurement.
{"formula": "LaPdBi", "space_group": "F-43m", "property": "point defect", "of": {"defect": "O on Bi's site"}, "method": {"name": "HSE06 supercell at one k-point, with the atoms held where r²SCAN+rVV10 left them after a search in PBEsol, and corrected for its size", "program": "VASP 6.6.1, with our DFT code for the band gap and the permittivities, our DFT code for the step to the valence-band top, and pydefect 0.10.1 for the correction", "known_error": "Twenty donors' levels were 0.13 eV from measured ones on average, but the eight deeper than 0.1 eV were 0.3 off and the worst 1.2. Any check of this hybrid's levels against measurement, here or in the notes, used r²SCAN's step from the supercell's highest filled level to the valence-band top. None was repeated with the hybrid's own step, which is used here. That step is calculated in our DFT code, and is taken to be the same in VASP."}, "notes": ["Charges from +1 to −1 were calculated, in a supercell of 48 atoms whose images lie 11.9 Å apart. There, at one mean-value k-point, away from Γ, VASP relaxed ten defect structures with PBEsol, and then, with r²SCAN+rVV10, the best at each charge that the defect held. A relaxation stops, often at its first step in the second functional, once it is predicted to gain under 4 meV more in the first or 8 meV in the second, and that gain is counted. One that runs out of steps may have up to 50 meV left. The size correction (after Kumagai and Oba) uses a static permittivity of 21.", "Only the nearest neighbours are listed, so longer bonds may be left out.", "The remaining notes are on the crystal's structure and ground state.", "The ground state's two gaps alone don't show whether spin–orbit coupling has inverted the bands.", "Without spin–orbit coupling, the gap in r²SCAN+rVV10 of a compound of Pb, Bi or Po can be far wider than the real one, as it is in PbTe and Bi₂Te₃.", "With spin–orbit coupling a gap in r²SCAN+rVV10 is usually too narrow, unless the bands are inverted, so it needn't be nearer the real one than the gap without."], "caution": "Some of these results are doubtful; see the notes after them.", "structure": {"cell": {"a": 6.888}, "sites": [["La", "4a", 0, 0, 0], ["Pd", "4c", 0.25, 0.25, 0.25], ["Bi", "4b", 0.5, 0.5, 0.5]], "relaxed_in": "r²SCAN+rVV10", "starting_structure": "a calculated one from the Materials Project"}, "values": {"host_band_gap_eV": 0.48, "stable_charges": [1, 0], "further_charges_may_be_stable": true, "transition_levels": [{"charges": "+1/0", "above_valence_band_eV": null, "below_conduction_band_eV": null}]}, "ground_state": {"method": "r²SCAN+rVV10", "program": "our DFT code", "energy_above_hull_meV_per_atom": 0, "magnetic_order": "none"}, "notes_on_the_results": {"notes": ["VASP then ran HSE06 on two of the defect's structures and on the perfect cell, with the atoms held. Those are the states that were stable in r²SCAN or might become so, and the hybrid hasn't tested any other charge. The valence-band top is the perfect cell's highest level, moved by HSE06's own step from its k-point to the true top, and the gap of 0.5 eV is HSE06's by our DFT code. These values leave out spin–orbit coupling, which narrows the ground state's gap by 0.19 eV. The step from the perfect cell's highest filled level to the valence-band top is 0.55 eV, by two HSE06 runs in our DFT code on r²SCAN+rVV10's structures: the perfect supercell at its one k-point, and the crystal's own cell on a k-mesh. Having only one k-point shifts that level, usually downwards through the exact exchange, and counting the step from it cancels that error.", "A carrier that is widely spread in r²SCAN isn't shown to be localised in the hybrid. In so small a cell its exchange with itself and the size correction then make its level too deep, so that isn't settled.", "As the Fermi level rises through the gap, the defect's charge goes from +1 to 0. (+1/0) isn't settled, and came out 0.05 eV above the valence-band top and 0.43 eV below the conduction-band bottom. No negative state was found to be stable in the gap.", "Counting from the valence-band top, the study from r²SCAN+rVV10's energies, in the same gap, has (+1/0) shallow, about 0.013 eV from the conduction-band bottom by a hydrogen-like model.", "At a charge of +1, it has 3 La at 2.36 Å, where Bi had 4 Pd at 2.98 Å and 6 La at 3.44 Å (of which 3 La are now 4.54 Å away and 4 Pd are now 3.24 to 4.74 Å away), and lies 1.5 Å off the site. At a charge of 0, with one unpaired electron and 58% of the atoms' spin on one Pd and four La, it has 3 La at 2.33 Å, where Bi had 4 Pd at 2.98 Å and 6 La at 3.44 Å (of which 3 La are now 4.64 Å away and 4 Pd are now 3.26 to 4.84 Å away), and lies 1.7 Å off the site.", "Much of the conduction-band bottom lies on La, whose 4f levels r²SCAN+rVV10 misplaces, so the defect's levels are less sure than usual. At a charge of −1 the extra electrons spread widely from each of the search's usual starting structures that settled in PBEsol, whose conduction band lies too low. So four distorted starting structures were relaxed again at a k-point where that band lies 0.49 eV higher. None gave a settled structure with those electrons localised in the gap. A DX centre isn't ruled out."]}, "run_times": {"this_property": ["Our DFT code, r²SCAN single point, 2 runs (3 atoms): 5 s (5×5×5 k-mesh) and 5 s (8×8×8 k-mesh) on 4 vCPUs (AMD EPYC).", "Our DFT code, r²SCAN single point with band energies, 2 runs (3 atoms, 7×7×7 k-mesh): 4 s (bands at 8 k-points) and 7 s (bands at 69 k-points) on 4 vCPUs (AMD EPYC).", "Our DFT code, HSE06 single point with band energies (3 atoms, 6×6×6 k-mesh, bands at 1 k-point): 10 s on 16 vCPUs (AMD EPYC).", "Our DFT code, r²SCAN single point with band energies (3 atoms, 6×6×6 k-mesh, bands at 4 k-points): 3 s on 4 vCPUs (Intel Xeon).", "Our DFT code, r²SCAN DFPT Γ-point phonons, permittivity and Born charges with their ground state (3 atoms, 8×8×8 k-mesh, 12×12×12 k-mesh for the density and further k-points of its own for the field's response): 52 s on 4 vCPUs (Intel Xeon).", "pydefect, finite-size charge corrections, 10 runs: 2 to 3 s each on 4 vCPUs (AMD EPYC), summing to 25 s.", "Our DFT code, HSE06 single point of the perfect supercell for the step to the valence-band top (48 atoms, 1 k-point): 57 s on 16 vCPUs (Intel Xeon).", "Our DFT code, HSE06 single point with band edges for the step to the valence-band top (3 atoms, 343 k-points): 45 s on 16 vCPUs (Intel Xeon).", "Its runs, timed or not, include those on the perfect crystal, and the semilocal search for the defect's structures."]}}